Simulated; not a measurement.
{"formula": "ScRhIn5", "space_group": "P4/mmm", "property": "relaxed structure and formation energy", "method": {"name": "r²SCAN", "program": "dft", "known_error": "On alloys and other crystals with few anions or none in our tests, it missed measured formation enthalpies by 0.05 eV per atom and volumes by 1.5% on average. Its competing phases and elements may have used any of our builds. Put on one zero, their energies agreed within 0.13 meV per atom in nine of ten, but about one magnetic run in fifty ended in another state."}, "notes": ["A learned potential took the relaxation's first steps, and DFT finished it. No distortion of lower symmetry was looked for, except any that an order of spins or orbitals brings, so the crystal may be unstable against one.", "The hull is built from a list of measured and predicted phases of these elements, in the same method. Most of those were relaxed by a learned potential and then loosely by DFT, which in a few left the potential's cell as it was.", "In our tests the cohesive energies of 22 transition metals missed by 0.4 eV per atom on average, and a compound carries its elements' errors in proportion.", "The states at the Fermi level are averaged over about 0.1 eV.", "A label such as In1 counts that element's sites, in the structure's order.", "The formation energy is relative to hcp Sc (ferromagnetic in r²SCAN, unlike the real metal; the moments lower that metal by about 40 meV per Sc atom), fcc Rh and tetragonal In.", "Our list of phases has no other structure of this formula, so none was compared."], "values": {"formation_energy_eV_per_atom": -0.459, "energy_above_hull_meV_per_atom": 0, "cohesive_energy_eV_per_atom": 3.53, "band_gap_eV": 0.0, "states_at_fermi_level_per_eV_per_atom": 0.3, "unenhanced_sommerfeld_coefficient_mJ_per_K2_per_mol_of_atoms": 0.7, "density_g_per_cm3": 7.86, "volume_Å3_per_atom": 21.78, "magnetic_order": "none", "dimensions_of_bonding": 3, "is_polar": false, "nearest_neighbours_Å": {"Rh–In": 2.73, "In–In": 2.99, "Sc–In": 3.14}, "neighbours": {"Sc": "12 In (8 at 3.14 and 4 at 3.23 Å)", "Rh": "8 In at 2.73 Å [cube]", "In1": "8 In at 3.14 Å and 4 Sc at 3.23 Å [cuboctahedron]", "In2": "2 Rh at 2.73 Å, 7 In (1 at 2.99, 2 at 3.14 and 4 at 3.23 Å) and 2 Sc at 3.14 Å"}, "shortest_distances_of_other_pairs_Å": {"Sc–Rh": 3.65}, "lowest_mixture_of_other_formulas": [{"formula": "RhIn3", "space_group": "P4_2/mnm", "share_of_atoms": 0.468, "formation_energy_eV_per_atom": -0.392, "structure_is_from": "the Materials Project"}, {"formula": "ScIn3", "space_group": "Pm-3m", "share_of_atoms": 0.416, "formation_energy_eV_per_atom": -0.396, "structure_is_from": "the Materials Project"}, {"formula": "Sc3Rh2In4", "space_group": "P-6", "share_of_atoms": 0.117, "formation_energy_eV_per_atom": -0.726, "structure_is_by_analogy": true}], "energy_above_that_mixture_meV_per_atom": -27}, "structure": {"cell": {"a": 4.568, "c": 7.305}, "sites": [["Sc", "1a", 0, 0, 0], ["Rh", "1b", 0, 0, 0.5], ["In", "1c", 0.5, 0.5, 0], ["In", "4i", 0, 0.5, 0.2952]], "relaxed_in": "r²SCAN", "before_relaxation": {"source": "a calculated one from the Open Quantum Materials Database", "space_group": "P4/mmm", "cell": {"a": 4.607, "c": 7.325}, "sites": [["Sc", "1a", 0, 0, 0], ["Rh", "1b", 0, 0, 0.5], ["In", "1c", 0.5, 0.5, 0], ["In", "4i", 0, 0.5, 0.294]]}}, "notes_on_the_results": {"notes": ["The relaxed crystal is itself among the listed phases, one built by analogy with a form of YRhIn₅.", "No lower state came from starting with parallel or opposed spins."]}, "run_times": {"relaxation_and_ground_state": ["The learned potential PET-MAD, first guess at the structure, which DFT may not use (7 atoms): 12 s on 4 vCPUs (Intel Xeon).", "r²SCAN single point, 10 runs: from 7 s (7 atoms, 216 k-points, light settings) to 27 s (14 atoms, 108 k-points, spin-polarised, light settings) on 4 vCPUs (AMD EPYC), summing to 2.5 min.", "r²SCAN relaxation (7 atoms, 256 k-points, 4 steps): 13 s on 4 vCPUs (AMD EPYC).", "r²SCAN single point with band energies (7 atoms, 294 k-points, bands at 157 k-points): 16 s on 4 vCPUs (AMD EPYC).", "Together these used 13 vCPU-minutes."]}}